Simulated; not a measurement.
{"formula": "Cu6TiGeSe8", "space_group": "F-43m", "property": "relaxed structure and formation energy", "method": {"name": "r²SCAN", "program": "dft", "known_error": "On compounds other than oxides and halides in our tests, it missed measured formation enthalpies by 0.06 eV per atom and volumes by 1.6% on average. Its competing phases and elements may have used any of our builds. Put on one zero, their energies agreed within 0.13 meV per atom in nine of ten, but about one magnetic run in fifty ended in another state."}, "notes": ["A learned potential took the relaxation's first steps, and DFT finished it. No distortion of lower symmetry was looked for, except any that an order of spins or orbitals brings, so the crystal may be unstable against one.", "The hull is built from a list of measured and predicted phases of these elements, in the same method. Most of those were relaxed by a learned potential and then loosely by DFT, which in a few left the potential's cell as it was.", "In our tests the cohesive energies of 22 transition metals missed by 0.4 eV per atom on average, and a compound carries its elements' errors in proportion.", "The states at the Fermi level are averaged over about 0.1 eV.", "A label such as Se1 counts that element's sites, in the structure's order.", "Our list of phases has no other structure of this formula, so none was compared."], "caution": "Some of these results are doubtful; see the notes after them.", "values": {"formation_energy_eV_per_atom": -0.427, "energy_above_hull_meV_per_atom": 49, "cohesive_energy_eV_per_atom": 3.69, "band_gap_eV": 0.0, "states_at_fermi_level_per_eV_per_atom": 0.84, "unenhanced_sommerfeld_coefficient_mJ_per_K2_per_mol_of_atoms": 1.99, "density_g_per_cm3": 5.53, "volume_Å3_per_atom": 21.26, "magnetic_order": "none", "kind_of_order_is_decided_in_this_method": false, "list_of_orders": [{"order": "parallel spins", "energy_meV_per_magnetic_atom": -0.7}, {"order": "no moments", "energy_meV_per_magnetic_atom": 0}], "dimensions_of_bonding": 3, "is_polar": false, "nearest_neighbours_Å": {"Cu–Se": 2.39, "Ti–Se": 2.41, "Ge–Se": 2.42}, "neighbours": {"Cu": "4 Se at 2.39 Å [CuSe₄ tetrahedron]", "Ti": "4 Se at 2.41 Å [TiSe₄ tetrahedron]", "Ge": "4 Se at 2.42 Å [GeSe₄ tetrahedron]", "Se1": "3 Cu at 2.39 Å and 1 Ti at 2.41 Å", "Se2": "3 Cu at 2.39 Å and 1 Ge at 2.42 Å"}, "shortest_distances_of_other_pairs_Å": {"Cu–Cu": 3.92, "Cu–Ti": 3.92, "Cu–Ge": 3.92}, "lowest_mixture_of_other_formulas": [{"formula": "Cu3GeSe4", "space_group": "I-42m", "share_of_atoms": 0.5, "formation_energy_eV_per_atom": -0.312, "structure_is_from": "OQMD"}, {"formula": "Cu3TiSe4", "space_group": "P-43m", "share_of_atoms": 0.5, "formation_energy_eV_per_atom": -0.641, "structure_is_from": "OQMD"}], "energy_above_that_mixture_meV_per_atom": 49}, "structure": {"cell": {"a": 11.082}, "sites": [["Cu", "24f", 0.2499, 0, 0], ["Ti", "4c", 0.25, 0.25, 0.25], ["Ge", "4d", 0.75, 0.75, 0.75], ["Se", "16e", 0.1242, 0.1242, 0.1242], ["Se", "16e", 0.6237, 0.6237, 0.6237]], "relaxed_in": "r²SCAN", "before_relaxation": {"source": "a calculated one, made by putting other elements into a structure from the Materials Project or the Crystallography Open Database and relaxing it with the learned potential PET-OMat", "space_group": "F-43m", "cell": {"a": 11.175}, "sites": [["Cu", "24f", 0.2497, 0, 0], ["Ti", "4c", 0.25, 0.25, 0.25], ["Ge", "4d", 0.75, 0.75, 0.75], ["Se", "16e", 0.1244, 0.1244, 0.1244], ["Se", "16e", 0.6235, 0.6235, 0.6235]]}}, "notes_on_the_results": {"notes": ["Through its 4 Se, Cu shares corners with 8 Cu (Cu–Se–Cu 110°), 2 Ti and 2 Ge. Through its 4 Se, Ti shares corners with 12 Cu. Through its 4 Se, Ge shares corners with 12 Cu.", "The formation energy is relative to fcc Cu, ω-Ti (lower in r²SCAN than its usual form), diamond Ge and trigonal Se.", "The magnetic order is undecided, since the lowest states are too close to rank with confidence. One of them has a net moment of 0.7 μB per formula unit, and the values are for another.", "This is the lowest state found from eight collinear starts. The list's distances and energies, per Cu, are from rougher runs with fewer k-points, on the structure relaxed from parallel spins. The differences below zero are too small for those runs to tell, and the lowest had no final run."]}, "run_times": {"relaxation_and_ground_state": ["The learned potential PET-MAD, first guess at the structure, which DFT may not use (16 atoms): 15 s on 4 vCPUs (AMD EPYC).", "r²SCAN single point, 12 runs: from 8 s (16 atoms, 5×5×5 k-mesh, light settings) to 3.2 min (32 atoms, 64 k-points, spin-polarised, light settings) on 4 vCPUs (Intel Xeon), summing to 13 min.", "r²SCAN relaxation, 2 runs (16 atoms, 5×5×5 k-mesh, spin-polarised, 4 steps): 49 to 56 s each on 4 vCPUs (Intel Xeon 6975P-C).", "r²SCAN single point with band energies (16 atoms, 5×5×5 k-mesh, bands at 47 k-points): 29 s on 4 vCPUs (AMD EPYC 9R45).", "Together these used 63 vCPU-minutes."]}}